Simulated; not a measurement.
{"formula": "TlBa2LaO5", "space_group": "Cmc2_1", "property": "effective masses", "method": {"name": "r²SCAN without spin–orbit coupling or phonons, as the bare bands' conductivity masses, averaged over each edge's carriers at 300 K", "program": "The DFT code and BoltzTraP2 26.3.1", "known_error": "We have no test on bands as narrow as its holes', whose masses depend strongly on the functional, and whose real carriers often hop as small polarons, while in our tests the electrons' masses of 12 semiconductors were 8% off HSE06's."}, "notes": ["A carrier's mass is the harmonic mean over directions.", "The distance to the next band is the least at one k-point, among the states within 0.1 eV of the edge.", "Spin–orbit coupling on its heavy atoms can change the masses markedly.", "Coordinates of k are in the reciprocal axes of the conventional cell.", "The remaining notes are on the crystal's structure and ground state.", "The gap in r²SCAN is typically 20 to 30% too narrow, by our tests."], "values": {"electron_mass_mₑ": 0.44, "electron_masses_by_direction_mₑ": {"along a": 0.39, "along b": 0.46, "along c": 0.47}, "electron_density_of_states_mass_mₑ": 0.42, "effective_density_of_conduction_states_at_300_K_per_cm3": 6.9e+18, "conduction_bottom_at": "Γ", "distance_to_the_next_conduction_band_eV": 0.81, "hole_mass_mₑ": 3.6, "hole_masses_by_direction_mₑ": {"along a": 1.9, "along c": 3.9, "along b": 26}, "hole_density_of_states_mass_mₑ": 9.4, "effective_density_of_valence_states_at_300_K_per_cm3": 7.3e+20, "valence_top_at": "near k = (0.49, 0.06, 0.48)", "distance_to_the_next_valence_band_eV": 0.0}, "structure": {"cell": {"a": 3.709, "b": 15.214, "c": 11.455}, "sites": [["Tl", "4a", 0, 0.0184, 0], ["Ba", "4a", 0, 0.3653, 0.1784], ["Ba", "4a", 0, 0.3892, 0.7684], ["La", "4a", 0, 0.2826, 0.4604], ["O", "4a", 0, 0.0058, 0.6836], ["O", "4a", 0, 0.1278, 0.4639], ["O", "4a", 0, 0.1868, 0.0908], ["O", "4a", 0, 0.2181, 0.8212], ["O", "4a", 0, 0.4465, 0.4093]], "relaxed_in": "r²SCAN", "starting_structure": "a calculated one from the Alexandria database"}, "ground_state": {"method": "r²SCAN", "program": "dft", "energy_above_hull_meV_per_atom": 22, "magnetic_order": "none"}, "notes_on_the_results": {"notes": ["Two bands meet at the valence top, to within 5 meV."]}, "run_times": {"this_property": ["r²SCAN single point with band energies, 6 runs (18 atoms, 24 k-points): from 14 s (bands at 48 k-points) to 86 s (bands at 259 k-points) on 16 vCPUs (Intel Xeon), summing to 5.1 min.", "r²SCAN single point with band energies (18 atoms, 24 k-points, bands at 1 k-point): 13 s on 4 vCPUs (Intel Xeon).", "BoltzTraP2, band interpolation and Boltzmann transport (18 atoms, 10 bands, 533 irreducible k-points): 15 s on 4 vCPUs (Intel Xeon).", "Together these used 83 vCPU-minutes."]}}